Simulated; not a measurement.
{"material": "amorphous Sb₅₀S₂₅Se₂₅", "nominal_atomic_percent": {"S": 25.0, "Sb": 50.0, "Se": 25.0}, "how_its_cells_were_made": "A learned potential (a NEP) cooled 6 melts of about 100 atoms (starting temperature 1200 K) at 0.7 K/ps, under 0.3 GPa, and another, PET-MAD, annealed them. VASP, in r²SCAN+rVV10 without spin, then relaxed each glass's atoms and volume at 0 K. The melts were cooled under a load, which was chosen to bring six trial glasses near their measured densities. So fast a quench leaves more disorder than a real glass has, and the composition may really crystallise or unmix.", "cell": "Number 4 of 6. One cell's values scatter about the glass's.", "atoms_in_the_cell": {"S": 25, "Sb": 50, "Se": 25}, "structure": {"method": "A learned potential's quench, last relaxed in r²SCAN+rVV10 by our DFT code.", "cubic_cell_side_angstrom": 14.302, "positions_angstrom": {"S": [[9.16, 10.77, 4.69], [2.19, 4.55, 5.78], [13.41, 11.87, 0.57], [9.43, 2.08, 0.67], [10.96, 4.01, 5.78], [6.39, 12.19, 6.41], [2.26, 10.9, 12.67], [4.67, 5.31, 1.13], [11.33, 1.59, 3.73], [2.43, 5.08, 9.58], [1.94, 3.2, 12.73], [4.49, 8.29, 12.7], [3.85, 7.59, 4.21], [1.65, 1.53, 9.37], [1.64, 0.49, 5.2], [0.45, 9.84, 2.73], [4.72, 10.42, 8.5], [5.28, 12.4, 13.82], [12.82, 4.99, 2.82], [13.37, 10.07, 6.4], [13.43, 3.86, 10.23], [1.9, 7.95, 7.7], [10.16, 12.74, 7.04], [7.33, 5.68, 3.44], [1.9, 14.1, 14.11]], "Sb": [[5.03, 9.54, 5.42], [7.54, 9.46, 13.52], [12.13, 5.97, 12.29], [8.67, 14.25, 12.6], [3.7, 3.73, 4.01], [3.74, 5.49, 7.5], [13.65, 8.34, 8.27], [11.35, 11.22, 13.55], [1.38, 12.92, 3.64], [1.38, 12.9, 11.47], [0.06, 4.41, 0.98], [6.6, 6.98, 12.41], [6.25, 4.42, 5.27], [7.1, 7.6, 9.68], [0.23, 3.19, 8.14], [9.51, 5.93, 0.86], [7.2, 1.09, 1.62], [7.29, 12.4, 4.13], [3.06, 12.01, 0.49], [3.4, 1.68, 0.49], [3.55, 2.97, 10.24], [5.29, 11.45, 11.43], [13.85, 12.44, 7.37], [8.24, 8.4, 3.85], [4.09, 1.01, 4.94], [9.33, 1.56, 8.0], [5.74, 1.14, 13.19], [3.36, 12.49, 8.08], [0.1, 9.05, 13.51], [12.53, 10.93, 2.67], [7.59, 1.93, 4.78], [11.66, 0.76, 9.64], [7.82, 4.95, 8.55], [11.43, 0.8, 1.25], [13.38, 3.05, 4.22], [6.96, 4.39, 1.03], [11.47, 12.25, 9.07], [8.01, 12.67, 0.73], [8.5, 10.88, 7.21], [10.56, 6.47, 6.43], [1.0, 8.99, 4.99], [4.59, 7.66, 1.87], [9.95, 7.76, 10.24], [3.23, 8.78, 9.65], [9.69, 3.55, 3.69], [2.96, 6.36, 13.03], [3.99, 13.82, 10.6], [8.49, 2.89, 10.43], [7.88, 12.45, 10.46], [14.24, 2.15, 11.81]], "Se": [[9.12, 10.26, 11.59], [5.74, 10.6, 3.09], [12.89, 1.26, 7.38], [1.3, 11.25, 9.24], [0.89, 7.35, 11.68], [13.15, 12.98, 4.17], [11.27, 13.66, 12.67], [10.36, 5.23, 9.24], [9.34, 8.56, 0.84], [13.19, 6.36, 6.69], [2.38, 11.15, 5.41], [4.42, 0.0, 2.5], [10.74, 9.01, 8.08], [2.13, 7.4, 1.0], [6.14, 3.65, 12.81], [10.72, 7.63, 4.05], [9.56, 5.46, 12.65], [12.52, 3.53, 13.51], [12.63, 7.17, 0.21], [4.95, 3.19, 7.95], [10.2, 13.01, 2.17], [7.18, 0.79, 9.32], [7.18, 8.13, 6.25], [12.82, 10.13, 11.68], [0.46, 2.1, 2.14]]}}, "density": {"method": "The volume that VASP's r²SCAN+rVV10 gave after the learned potential's quench.", "known_error": "It was about 4% under the measured density in 32 chalcogenide glasses and films.", "g_per_cm3": 5.03}, "thermal_conductivity": {"method": "Calculated by the harmonic theory of Allen and Feldman, in r²SCAN+rVV10 without spin, by our plane-wave PAW DFT code. That relaxed the cell's atoms again at its volume, to 0.003 eV/Å, and found its force constants by perturbation theory, at 300 eV and Γ. They were interpolated to 4×4×4 wavevectors, with the long-ranged forces of the Born charges. A mode's diffusivity sums its couplings to the others by the heat flux, and we gave that sum's delta function a Gaussian's standard deviation of 0.38 meV, which is four spacings of the lower half of the modes. The modes have Bose–Einstein statistics, and the structure is frozen at every temperature. Anharmonicity, the long free paths of sound waves, any electrons' heat and a film's interfaces are left out.", "known_error": "It usually reads low, and it failed its check on changes. For about 35 chalcogenide glasses and films at room temperature, it gave a median of about 0.75 of the measured value, and 0.6 to 1.15 for eight in ten. Most bulk selenides read about 0.7, as did Ge₂Sb₂Te₅, the best-measured film, while one laboratory's films and two Te-rich glasses mostly read high. It followed the changes among bulk Ge–Ga–Se glasses, but among like tellurides it did worse than assuming none. Other temperatures are unchecked, and many such glasses soften or crystallise below 600 K.", "at_300_k_w_per_m_k": 0.181, "along_x_y_and_z_at_300_k_w_per_m_k": [0.196, 0.169, 0.179], "by_temperature_w_per_m_k": {"100 K": 0.161, "150 K": 0.173, "200 K": 0.177, "250 K": 0.18, "300 K": 0.181, "400 K": 0.183, "500 K": 0.183, "600 K": 0.184}}, "dielectric_response": {"method": "Perturbation theory in r²SCAN+rVV10 by our DFT code, on one shifted k-point, with the ions' part from the harmonic modes at Γ. One soft mode can dominate that part in a cell.", "known_error": "These weren't checked against measurements, and defect levels in a quenched cell's gap can inflate them. In 99 chalcogenide cells the electronic constant was a median 6% above that of a method in VASP, and the static one 9%. In this cell, the program warned that the k-points may be too few for this response.", "electronic_dielectric_constant": 14.2, "static_dielectric_constant": 35.4, "mean_born_charges_e": {"S": -2.53, "Sb": 2.43, "Se": -2.33}}, "run_times": ["r²SCAN+rVV10 relaxation, perturbation theory with a field and Allen–Feldman sums in our DFT code (100 atoms): 783 s on 16 vCPUs (AMD EPYC)."]}